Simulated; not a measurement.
{"formula": "DyCoSi2", "space_group": "Cmcm", "property": "plasma frequency and Fermi velocity", "method": {"name": "r²SCAN", "program": "Our DFT code and BoltzTraP2 26.3.1", "known_error": "In our tests on 28 metals, its plasma frequencies missed the measured ones by 13% in the median and were mostly too high, most of all in the magnets Fe and FeSn, at 1.7 and 2.6 times the measured."}, "notes": ["BoltzTraP2 interpolated the bands from 264 irreducible k-points. The sums over the Fermi surface are at 300 K, without spin–orbit coupling. The plasma frequency is Drude's, unscreened. All electrons are taken to have one mean free path λ, which isn't calculated. Correlations that make electrons heavier are left out.", "The remaining notes are on the crystal's structure and ground state.", "Dy is calculated as trivalent, with its 4f electrons held in the core, so their moment and levels are left out. Its PAW file is pslibrary's, regenerated with an added f projector that was set by agreement with VASP."], "values": {"plasma_frequency_eV": 4.68, "rms_fermi_velocity_1e5_m_per_s": 5.59, "resistivity_times_mean_free_path_1e-16_ohm_m2": 12.9, "lowest_plasma_frequency_eV": 2.72, "highest_plasma_frequency_eV": 5.79, "resistivity_times_mean_free_path_along_best_axis_1e-16_ohm_m2": 8.65, "resistivity_times_mean_free_path_along_worst_axis_1e-16_ohm_m2": 34.4}, "structure": {"cell": {"a": 4.007, "b": 16.175, "c": 3.949}, "sites": [["Dy", "4c", 0, 0.1088, 0.25], ["Co", "4c", 0, 0.3209, 0.25], ["Si", "4c", 0, 0.4569, 0.25], ["Si", "4c", 0, 0.7501, 0.25]], "relaxed_in": "r²SCAN", "starting_structure": "a calculated one from the Materials Project"}, "ground_state": {"method": "r²SCAN", "program": "our DFT code", "energy_above_hull_meV_per_atom": 0, "magnetic_order_without_4f_moments": "none"}, "notes_on_the_results": {"notes": ["The plasma frequency is 5.79 eV along c, 5.00 along a and 2.72 along b, with a root mean square of 4.68. On their own k-mesh, these sums have 0.43 states per eV and atom at the Fermi level.", "The resistivity times λ is 8.65 × 10⁻¹⁶ Ω m² along c, 11.3 along a and 34.4 along b, with a harmonic mean of 12.9."]}, "run_times": {"this_property": ["Our DFT code, r²SCAN single point with band energies (8 atoms, 360 k-points, bands at 102 k-points): 16 s on 4 vCPUs (AMD EPYC).", "Our DFT code, r²SCAN single point with band energies, 2 runs (8 atoms, 360 k-points): 9 s (bands at 320 k-points) and 10 s (bands at 264 k-points) on 16 vCPUs (AMD EPYC).", "BoltzTraP2, band interpolation and Boltzmann transport, 2 runs (8 atoms, 6 bands): 5 s (102 irreducible k-points) and 6 s (264 irreducible k-points) on 4 vCPUs (AMD EPYC).", "Together these used 6.9 vCPU-minutes."]}}